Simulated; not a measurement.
{"formula": "ZnSe2O5", "space_group": "Pbcn", "property": "point defect", "of": {"defect": "interstitial O"}, "method": {"name": "DD-RSH-CAM supercell at one k-point, with the atoms held where r²SCAN left them after a search in PBEsol, and corrected for its size", "program": "VASP 6.6.1, with our DFT code for the band gap and the permittivities, and pydefect 0.10.1 for the correction"}, "notes": ["Charges from 0 to −2 were calculated, in a supercell of 128 atoms whose images lie 12.5 Å apart. There, at one mean-value k-point, away from Γ, VASP relaxed nine defect structures with PBEsol, and then, with r²SCAN, the best at each charge that the defect held. A relaxation stops, often at its first step in the second functional, once it is predicted to gain under 4 meV more in the first or 8 meV in the second, and that gain is counted. One that runs out of steps may have up to 50 meV left. The size correction (after Kumagai and Oba) uses a static permittivity of 9.5 to 15.0 by axis.", "VASP then ran DD-RSH-CAM on four of the defect's structures and on the perfect cell, with the atoms held. Those are the states that were stable in r²SCAN or might become so, and the hybrid hasn't tested any other charge. The valence-band top is the perfect cell's highest level, moved by r²SCAN's step from its k-point to the true top, and the gap of 5.6 eV is DD-RSH-CAM's by our DFT code. DD-RSH-CAM's share of exact exchange falls from 100% at short range to 26% at long range, which is the inverse of the crystal's electronic permittivity, and is half way between at 0.4 Å.", "Only its likeliest places were calculated, so a lower one may have been missed. Only the nearest neighbours are listed, so longer bonds may be left out.", "In our tests on nine oxides of Zn, Cd or main-group metals, DD-RSH-CAM's gap was always wider than the measured one, by 0.7 eV on average. So this gap may be too wide, and levels may lie nearer one edge or both than is given.", "The remaining notes are on the crystal's structure and ground state.", "The gap in r²SCAN is typically 20 to 30% too narrow, by our tests."], "caution": "Some of these results are doubtful; see the notes after them.", "values": {"host_band_gap_eV": 5.61, "stable_charges": [0, -2], "further_charges_may_be_stable": true, "transition_levels": [{"charges": "0/-2", "above_valence_band_eV": 3.06, "below_conduction_band_eV": 2.56}]}, "structure": {"cell": {"a": 6.801, "b": 10.436, "c": 6.055}, "sites": [["Zn", "4c", 0, 0.0597, 0.25], ["Se", "8d", 0.1319, 0.3453, 0.0296], ["O", "4c", 0, 0.4309, 0.25], ["O", "8d", 0.1579, 0.0668, 0.5448], ["O", "8d", 0.1951, 0.2097, 0.1569]], "relaxed_in": "r²SCAN", "starting_structure": "a calculated one from the Materials Project"}, "ground_state": {"method": "r²SCAN", "program": "our DFT code", "energy_above_hull_meV_per_atom": 0, "magnetic_order": "none"}, "notes_on_the_results": {"notes": ["As the Fermi level rises through the gap, the defect's charge goes from 0 to −2. (0/−2) lies 3.06 eV above the valence-band top and 2.56 eV below the conduction-band bottom. It takes more than one electron at once (negative U), and there the charge −1 lies 0.29 eV higher. No positive state was found to be stable in the gap.", "Counting from the valence-band top, the study from r²SCAN's energies, in HSE06's gap of 4.4 eV, has (0/−1) at 2.05 eV; (−1/−2) at 2.07 eV. That puts (0/−1) 2.36 eV and (−1/−2) 2.34 eV below HSE06's conduction-band bottom. That study's energy at a charge of −1 isn't plain r²SCAN's, whose self-interaction tends to spread a carrier. The trapped hole's energy is taken from its orbital, as calculated in the same structure without that carrier.", "At a charge of −2, it has 1 Se at 1.61 Å, and 2 O atoms have moved 0.8 Å away from it. At a charge of 0, it has 1 O at 1.44 Å, and one O atom has moved 0.7 Å away from it.", "At a charge of −2, DD-RSH-CAM leaves a force of 3.1 eV/Å, net of any in the perfect cell, on an atom, so that state might gain up to some tenths of an eV by relaxing. With self-interaction taken out, the study in r²SCAN traps a hole 2.07 eV from the valence-band top, at a charge of −1. Methods can differ by half an eV or more on such a carrier, even on one structure.", "No run was made at a positive charge, since the search stops where PBEsol shows no level of the defect's own for more holes, so such a state isn't ruled out."], "on_the_method": {"known_error": "This sort of defect wasn't checked systematically, but donors' levels deeper than 0.1 eV were 0.4 eV from measured ones on average, and anion vacancies' 0.2 eV."}}, "run_times": {"this_property": ["Our DFT code, r²SCAN DFPT permittivity and Born charges with their ground state (32 atoms, 24 k-points, further k-points of its own for the field's response): 30 s on 16 vCPUs (AMD EPYC).", "Our DFT code, RPA@r²SCAN dielectric matrix at one q-point with its ground state (32 atoms, 2 k-points, 1,793 empty bands, 150 eV screening cutoff): 82 s on 16 vCPUs (AMD EPYC).", "Our DFT code, DD-RSH-CAM single point (32 atoms, 18 k-points): 3.9 min on 16 vCPUs (AMD EPYC).", "Our DFT code, DD-RSH-CAM's screened stand-in single point with band energies (32 atoms, 18 k-points, bands at 1 k-point): 3.2 min on 16 vCPUs (AMD EPYC).", "Our DFT code, r²SCAN single point (32 atoms, 24 k-points): 18 s on 4 vCPUs (AMD EPYC).", "Our DFT code, HSE06 single point with band energies (32 atoms, 18 k-points, bands at 1 k-point): 2.3 min on 16 vCPUs (AMD EPYC).", "Our DFT code, r²SCAN single point with band energies (32 atoms, 75 k-points, bands at 4 k-points): 12 s on 16 vCPUs (AMD EPYC).", "Our DFT code, r²SCAN DFPT Γ-point phonons, permittivity and Born charges with their ground state (32 atoms, 24 k-points, further k-points of its own for the field's response): 1.7 min on 16 vCPUs (AMD EPYC).", "pydefect, finite-size charge corrections, 14 runs: 2 to 7 s each on 4 vCPUs (AMD EPYC), summing to 47 s.", "Its runs, timed or not, include those on the perfect crystal, and the semilocal search for the defect's structures."]}}